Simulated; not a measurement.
{"formula": "Y2PdGa12", "space_group": "P4/nbm", "property": "electric field gradients and quadrupole couplings", "method": {"name": "r²SCAN", "program": "our DFT code", "known_error": "In our tests on 74 crystals, 83 quadrupole couplings of various elements lay typically 10% from the measured ones, and within 25% four times in five, though small ones can be far off."}, "notes": ["The gradients are for atoms at rest. Vzz is the tensor's principal value of largest size. A coupling is the size of eQVzz/h, for the isotope's tabulated quadrupole moment Q (Stone, IAEA, INDC(NDS)-0833, 2021). A site's number counts its element's sites in the structure's order.", "The gradient at Pd is what is left of large parts that cancel. In our repeats of gradients over 0.3 × 10²¹ V/m² that passed our other checks, our DFT code's and VASP's sizes differed by over a quarter at 3 of 36 sites of Pd and 12 of 55 of Pt."], "caution": "Some of these results are doubtful; see the notes after them.", "structure": {"origin_choice": 2, "cell": {"a": 6.034, "c": 15.263}, "sites": [["Y", "4h", 0.75, 0.25, 0.246], ["Pd", "2c", 0.75, 0.25, 0], ["Ga", "4g", 0.25, 0.25, 0.1884], ["Ga", "4g", 0.25, 0.25, 0.3462], ["Ga", "8m", 0.0003, 0.9997, 0.0904], ["Ga", "8m", 0.0827, 0.9173, 0.5695]], "relaxed_in": "r²SCAN", "starting_structure": "a calculated one from the Alexandria database"}, "values": {"sites": {"Y": {"Vzz_1e21_V_per_m2": 0.73, "asymmetry": 0.63}, "Pd": {"Vzz_1e21_V_per_m2": 1.85, "asymmetry": 0.0, "isotope": "105Pd", "quadrupole_coupling_size_MHz": 29.5, "highest_NQR_line_MHz": 8.85}, "Ga1": {"Vzz_1e21_V_per_m2": -2.93, "asymmetry": 0.0, "Vzz_axis": "along c (towards a neighbouring Ga)", "isotope": "69Ga", "quadrupole_coupling_size_MHz": 12.1, "highest_NQR_line_MHz": 6.05}, "Ga2": {"Vzz_1e21_V_per_m2": -1.52, "asymmetry": 0.0, "Vzz_axis": "along c (towards a neighbouring Ga)", "isotope": "69Ga", "quadrupole_coupling_size_MHz": 6.27, "highest_NQR_line_MHz": 3.13}, "Ga3": {"Vzz_1e21_V_per_m2": 6.9, "asymmetry": 0.11, "Vzz_axis": "at right angles to c", "isotope": "69Ga", "quadrupole_coupling_size_MHz": 28.5, "highest_NQR_line_MHz": 14.3}, "Ga4": {"Vzz_1e21_V_per_m2": -8.13, "asymmetry": 0.51, "Vzz_axis": "towards a neighbouring Ga", "isotope": "69Ga", "quadrupole_coupling_size_MHz": 33.6, "highest_NQR_line_MHz": 17.5}}}, "ground_state": {"method": "r²SCAN", "program": "our DFT code", "energy_above_hull_meV_per_atom": 0, "magnetic_order": "none"}, "notes_on_the_results": {"notes": ["By Löwdin's projections, Ga1's p orbital along the axis of Vzz holds 0.81 electrons, and the two across it 0.78 each on average; Ga3's p orbital along the axis of Vzz holds 0.58 electrons, and the two across it 0.76 each on average; Ga4's p orbital along the axis of Vzz holds 0.77 electrons, and the two across it 0.58 each on average. These counts move charge from anions to cations, so they compare only between sites with like neighbours, and to about 0.03 electron. In our tests an imbalance of under 0.2 electron followed the gradient poorly.", "At Y and Pd, a coarser mesh of k-points may change the gradient by up to a quarter, or by 0.04 × 10²¹ V/m² where it is small."]}, "run_times": {"this_property": ["Our DFT code, r²SCAN single point with electric field gradients, 2 runs (30 atoms): 14 s (100 k-points) and 35 s (196 k-points) on 16 vCPUs (Intel Xeon).", "Our DFT code, r²SCAN single point (30 atoms, 192 k-points): 49 s on 16 vCPUs (Intel Xeon).", "Together these used 26 vCPU-minutes."]}}